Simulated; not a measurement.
{"formula": "Rb2TcBr5F", "space_group": "I4mm", "property": "band gap", "method": {"name": "HSE06, without phonons or spin–orbit coupling", "program": "dft", "known_error": "In our one test on a magnet of a 4d or 5d metal HSE06's gap was about 2 eV wider than the measured one, and in 44 magnetic insulators of 3d metals it missed by 0.7 eV on average."}, "notes": ["Whether the gap is direct is judged in the zone of the magnetic cell, which is twice as large as the crystal's primitive cell and folds its bands.", "Excitations within a partly filled d shell can absorb light far below this gap.", "The remaining notes are on the crystal's structure and ground state.", "r²SCAN+rVV10 can choose the wrong magnetic order, or give one to a crystal that really has none."], "values": {"band_gap_eV": 2.86, "gap_type": "indirect", "least_direct_gap_eV": 2.94}, "structure": {"cell": {"a": 7.345, "c": 10.057}, "sites": [["Rb", "4b", 0, 0.5, 0], ["Tc", "2a", 0, 0, 0.25], ["Br", "2a", 0, 0, 0.0018], ["Br", "8c", 0.2427, 0.2427, 0.2512], ["F", "2a", 0, 0, 0.4424]], "relaxed_in": "r²SCAN+rVV10", "starting_structure": "a calculated one from the Alexandria database"}, "ground_state": {"method": "r²SCAN+rVV10", "program": "dft", "energy_above_hull_meV_per_atom": 39, "band_gap_eV": 1.89, "magnetic_order": "antiferromagnetic"}, "run_times": {"this_property": ["HSE06 single point with band energies (18 atoms, 16 k-points, bands at 4 k-points, spin-polarised): 76 s on 16 vCPUs (Intel Xeon)."]}}